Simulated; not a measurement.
{"conductor": "Mo (bcc)", "boundary": "Σ13 (510)[001] symmetric tilt boundary", "disorientation_deg": 22.6, "guest": "Zn", "series": ["The resistance that guests add to the Σ13 (510)[001] symmetric tilt boundary of Mo (bcc)", "The resistance that Zn adds to conductors' grain boundaries"], "method": "Landauer transmission at zero bias between two semi-infinite perfect crystals, from plane-wave PAW DFT in our DFT code, in r²SCAN, PBEsol and LAK (the meta-GGA of Lebeda, Aschebrock and Kümmel), all on one structure. The junction's potential comes from a slab of 80 atoms, with about 15 Å or more of each crystal, k-points that span 38 Å or more, a Gaussian smearing of 0.1 eV and no search for lower electronic states. Each crystal's potential comes from a bulk run of its own. The plane waves fade out smoothly around 450 eV in r²SCAN, 300 eV in PBEsol and 570 eV in LAK. The conductance per area, G, is averaged over the electrons' energies at 300 K, with the atoms at rest, and is summed over 1,195 inequivalent k-points in r²SCAN, which the program refined. With G₁ and G₂ the perfect crystals' ballistic conductances, the specific resistance is 1/G − (1/G₁ + 1/G₂)/2, a formula that takes the arriving electrons' directions to be randomised. 1 fΩ m² is 10⁻¹⁵ Ω m². Those sizes and methods are of the cell with 3.95 guests per nm². The clean boundary has the same cutoffs, in its own repeat.", "structure_found_by": "The clean boundary is flat, ordered and at 0 K. 3,068 trials on interatomic potentials, ranked by the learned potential PET-MAD, proposed its forms. r²SCAN relaxed the best in a periodic bicrystal, whose boundaries are about 13 Å apart, and this is the lowest that ended soundly, or the simplest that ties with it. It was then set between two perfect crystals at r²SCAN's lattice, which were held at the offset of that bicrystal's grains, and r²SCAN relaxed the 20 Å between them again, in a slab with about 7 Å or more of each. At 1.32 guests per nm², a learned potential proposed the guest's sites, r²SCAN relaxed 6 of them, and the lowest sound one was taken. Each denser cell starts from that site in a smaller repeat, with no new search, so it needn't be the lowest form at its coverage, and whether it would form wasn't calculated. Every cell was relaxed as a bicrystal with guests at one of its two boundaries, whose grains could part and slide, and then between perfect crystals as the clean one was. The guests are an ordered array, and not a random one. The dilute guest had no moment over 0.1 μB, so no cell has spin.", "tests": "On 15 ordered grain boundaries in 11 conductors, 25 Å of each crystal in the slab changed the resistance by at most 0.5%. Relaxing a region about 10 Å thicker around each of those boundaries changed its resistance by at most 2%. As a second code, SIESTA with TBtrans repeated 200 of our smaller ordered boundaries in PBEsol, on the same structures and by the same formula. Of those, 95 had a guest, and 183 were drawn at random. It gave no result on 2 more. Our DFT code's whole resistance differed from SIESTA's by a median 1.3%, and by at most 20%. In seven null tests, in which the guest was the host's own atom in a shaken supercell, the resistance came within 1.5% of the clean boundary's, and our margin for a real change is twice that. Without the refined run, what the guests add in the main method moved by a median 0.2% of the clean boundary's resistance, and by at most 3%, in 51 cells of 19 cases. A null test at copper's coherent twin was then 3.6% off, so without that run the margin is 7% at a boundary that reflects under a tenth.", "lab_check": "We found no usable measurement of what a known amount of an impurity adds to a boundary's resistance. On elemental metals' clean boundaries this method missed its lab check, as in earlier studies, since real polycrystals resisted up to several times as much.", "the_dilute_site": {"about": "In r²SCAN, PBEsol and RPBE, on r²SCAN's structures, scaled to each method's lattice, at a fixed length and at 0 K. A negative energy favours the boundary over the guest's lowest site in the bulk. In 20 tests, twice the area moved such an energy by about 0.04 eV on average (3 to 6% of the mean size), and by 0.2 eV at most. The lab check above isn't of these energies.", "sort": "in place of Mo", "distance_from_the_boundary's_plane_A": 1.36, "segregation_energy_eV": {"r²SCAN": -0.65, "PBEsol": -0.57, "RPBE": -0.52}}, "by_coverage": [{"guests_per_nm2": 1.32, "guests'_spacing_along_their_rows_and_between_those_A": [9.3, 8.1], "doubts": ["Some of these results are doubtful; see the notes after them."], "results": {"r²SCAN": {"specific_resistance_fOhm_m2": 0.666, "conductance_per_fOhm_m2": 0.6771, "perfect_crystal's_ballistic_conductance_per_fOhm_m2": 1.23, "percent_of_channels_reflected": 45.1, "program's_estimate_of_the_k_sum's_error_in_the_conductance_percent": 0.8}, "PBEsol": {"specific_resistance_fOhm_m2": 0.641, "conductance_per_fOhm_m2": 0.7006, "perfect_crystal's_ballistic_conductance_per_fOhm_m2": 1.27, "percent_of_channels_reflected": 44.9, "program's_estimate_of_the_k_sum's_error_in_the_conductance_percent": 0.8}, "LAK": {"specific_resistance_fOhm_m2": 0.698, "conductance_per_fOhm_m2": 0.6505, "perfect_crystal's_ballistic_conductance_per_fOhm_m2": 1.19, "percent_of_channels_reflected": 45.4, "program's_estimate_of_the_k_sum's_error_in_the_conductance_percent": 0.7}}, "clean_boundary's_specific_resistance_fOhm_m2": {"r²SCAN": 0.588, "PBEsol": 0.56, "LAK": 0.625}, "added_resistance_fOhm_m2": {"r²SCAN": 0.078, "PBEsol": 0.081, "LAK": 0.073}, "added_as_percent_of_the_clean": {"r²SCAN": 13, "PBEsol": 14, "LAK": 12}, "agreement": "All 3 methods with a value have it raise the resistance, by 12% to 14%.", "in_r²SCAN": {"guest's_neighbours_within_1.25_times_its_shortest_bonds_A": {"Mo": [2.55, 2.62, 2.62, 2.63, 2.63, 2.71, 2.71, 2.78, 3.11, 3.13, 3.13]}, "widening_over_the_clean_boundary_A": -0.04, "grains'_slide_from_the_start_A": 0.05, "largest_change_in_a_distance_under_3.5_A_from_the_start_A": 0.03, "guest's_Bader_charge_e": -0.34}, "notes_on_the_results": {"doubts": ["In r²SCAN and PBEsol and LAK this cell or the clean one lacks the second, refined self-consistent run, so their difference is less sure."]}}, {"guests_per_nm2": 3.95, "guests'_spacing_along_their_rows_and_between_those_A": [3.2, 8.0], "doubts": ["Some of these results are doubtful; see the notes after them."], "results": {"r²SCAN": {"specific_resistance_fOhm_m2": 0.874, "conductance_per_fOhm_m2": 0.5941, "perfect_crystal's_ballistic_conductance_per_fOhm_m2": 1.24, "percent_of_channels_reflected": 51.9, "program's_estimate_of_the_k_sum's_error_in_the_conductance_percent": 0.8}, "PBEsol": {"specific_resistance_fOhm_m2": 0.838, "conductance_per_fOhm_m2": 0.6156, "perfect_crystal's_ballistic_conductance_per_fOhm_m2": 1.27, "percent_of_channels_reflected": 51.6, "program's_estimate_of_the_k_sum's_error_in_the_conductance_percent": 0.8}, "LAK": {"specific_resistance_fOhm_m2": 0.927, "conductance_per_fOhm_m2": 0.5668, "perfect_crystal's_ballistic_conductance_per_fOhm_m2": 1.2, "percent_of_channels_reflected": 52.6, "program's_estimate_of_the_k_sum's_error_in_the_conductance_percent": 0.8}}, "clean_boundary's_specific_resistance_fOhm_m2": {"r²SCAN": 0.588, "PBEsol": 0.56, "LAK": 0.625}, "added_resistance_fOhm_m2": {"r²SCAN": 0.286, "PBEsol": 0.278, "LAK": 0.302}, "added_as_percent_of_the_clean": {"r²SCAN": 49, "PBEsol": 50, "LAK": 48}, "agreement": "All 3 methods with a value have it raise the resistance, by 48% to 50%.", "in_r²SCAN": {"guest's_neighbours_within_1.25_times_its_shortest_bonds_A": {"Mo": [2.57, 2.58, 2.58, 2.58, 2.58, 2.59, 2.59, 2.63, 3.02], "Zn": [3.15, 3.15]}, "widening_over_the_clean_boundary_A": -0.2, "grains'_slide_from_the_start_A": 0.46, "largest_change_in_a_distance_under_3.5_A_from_the_start_A": 0.43, "guest's_Bader_charge_e": -0.47}, "notes_on_the_results": {"doubts": ["From its start at the searched site the grains slid by 0.5 Å, and neighbours' distances changed by up to 0.4 Å. So the boundary has changed its form, and the added resistance includes that.", "In r²SCAN and PBEsol and LAK this cell or the clean one lacks the second, refined self-consistent run, so their difference is less sure."]}}], "the_boundary": {"about": "In r²SCAN, for the clean boundary in the periodic bicrystal. A bond joins atoms within 3.8 Å. An atom is disturbed if its neighbours lie, as a root mean square, over a tenth of the shortest bond from their places in either grain.", "lattice_constants_A": [3.151, 3.151, 3.151], "energy_J_m2": 1.951, "excess_volume_A3_per_A2": 0.21, "repeat's_area_A2": 25.3, "the_boundary's_plane_is": "a mirror", "disturbed_atoms_per_nm2": 23.7, "net_bonds_missing_per_nm2": 11.9, "shortest_distances_A": {"bicrystal": {"Mo–Mo": 2.54}, "bulk": {"Mo–Mo": 2.73}}}, "structure_at_3.95_guests_per_nm2": {"guest's_place_among_the_atoms_between_counted_from_0": 14, "repeat_in_the_plane_A": [[3.1508, 0.0, 0.0], [-1.5754, 8.0329, 0.0]], "lower_crystal": {"fills_the_heights_below_A": 3.203, "vectors_A": [[3.1508, 0.0, 0.0], [1.5754, 8.0329, 0.0], [0.0, -3.0896, 0.6179]], "atoms_A": [["Mo", 1.583, 0.012, 6.602]]}, "atoms_between_A": [["Mo", 0.007, 7.43, 3.513], ["Mo", 0.007, 4.334, 4.118], ["Mo", 0.007, 1.251, 4.76], ["Mo", 1.583, 6.19, 5.358], ["Mo", 1.582, 3.095, 5.992], ["Mo", 1.582, 0.024, 6.62], ["Mo", 0.007, 4.935, 7.168], ["Mo", 0.007, 1.861, 7.901], ["Mo", 1.582, 6.835, 8.41], ["Mo", 1.582, 3.677, 9.069], ["Mo", 1.582, 0.65, 9.812], ["Mo", 0.006, 5.621, 10.1], ["Mo", 0.006, 2.288, 11.182], ["Mo", 1.582, 7.298, 11.545], ["Zn", 1.582, 4.275, 11.636], ["Mo", 0.006, 5.753, 13.057], ["Mo", 1.581, 0.818, 13.185], ["Mo", 1.581, 3.811, 14.165], ["Mo", 1.581, 7.028, 14.687], ["Mo", 0.006, 2.01, 15.203], ["Mo", 0.006, 5.103, 15.972], ["Mo", 1.581, 0.189, 16.494], ["Mo", 1.581, 3.256, 17.163], ["Mo", 1.581, 6.369, 17.759], ["Mo", 0.005, 1.422, 18.356], ["Mo", 0.005, 4.506, 19.008], ["Mo", 0.005, 7.598, 19.608], ["Mo", 1.581, 2.647, 20.237], ["Mo", 1.581, 5.738, 20.852], ["Mo", 0.005, 0.794, 21.463], ["Mo", 0.005, 3.883, 22.089], ["Mo", 0.005, 6.974, 22.702]], "upper_crystal": {"fills_the_heights_above_A": 23.014, "vectors_A": [[-3.1508, 0.0, 0.0], [-1.5754, -8.0329, 0.0], [0.0, 3.0896, 0.6179]], "atoms_A": [["Mo", 1.58, -0.44, 19.615]]}}, "run_times": ["r²SCAN relaxation between two leads, in our DFT code (54 atoms): 13 s on one H200.", "r²SCAN relaxation of a bicrystal and its third vector, in our DFT code (126 atoms): 12 s on one H100.", "r²SCAN relaxation of a bicrystal and its third vector, in our DFT code (126 atoms): 202 s on 32 vCPUs (Intel Xeon).", "r²SCAN relaxation between two leads, in our DFT code, 2 runs (54 to 162 atoms): 91 to 448 s each on 32 vCPUs (AMD EPYC, AMD EPYC 9755).", "transmission in our DFT code, with no result as it stopped with an error: 2 s on one H100.", "r²SCAN transmission in our DFT code, 2 runs (80 to 240 atoms): 797 to 5,798 s each on 32 vCPUs (AMD EPYC 9755, Intel Xeon).", "PBEsol transmission in our DFT code, 3 runs (80 to 240 atoms): 41 to 285 s each on one H100.", "LAK transmission in our DFT code, 2 runs (80 to 240 atoms): 129 to 419 s each on one H100.", "LAK transmission in our DFT code (80 atoms): 962 s on 32 vCPUs (AMD EPYC 9755).", "r²SCAN relaxation of a bicrystal and its third vector, in our DFT code, 2 runs (42 atoms): 22 to 362 s each on 16 vCPUs (Intel Xeon).", "r²SCAN transmission in our DFT code (80 atoms): 103 s on one H100."]}